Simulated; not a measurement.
{"formula": "Sr3ScV2O9", "space_group": "P-3m1", "property": "Bader charges", "method": {"name": "r²SCAN+U (U = 1 eV on V), with Bader's analysis of the density", "program": "our DFT code", "known_error": "In our tests on over 100 crystals, our DFT code's and VASP's mean charges of an element differed by 0.01 e in the median, and by about 0.3 e at most, in perchlorates, where our DFT code's match a calculation with all the electrons."}, "notes": ["A Bader charge is not an oxidation state: in a salt it's usually smaller, and in an alloy it also counts how the atoms share the space.", "Our own script averages the atoms' charges, and gives any maximum of the density on a bond between two like atoms of a non-metal or metalloid to those atoms.", "Electrons between the atoms, as in an electride, count as an atom's unless the density has a maximum there.", "The remaining notes are on the crystal's structure and ground state.", "r²SCAN+U can choose the wrong magnetic order, or give one to a crystal that really has none.", "A U can give moments to a compound with one d electron that really has none, as it does the metal SrVO₃, and VO₂, whose ions really pair."], "caution": "The crystal's structure or ground state is in some doubt; see the notes after the results.", "values": {"mean_charges_e": {"Sr": 1.63, "Sc": 2.06, "V": 2.31, "O": -1.29}, "mean_basin_volumes_Å3": {"Sr": 15.6, "Sc": 7.8, "V": 6.3, "O": 12.4}}, "structure": {"cell": {"a": 5.522, "c": 6.773}, "sites": [["Sr", "1a", 0, 0, 0], ["Sr", "2d", "1/3", "2/3", 0.3268], ["Sc", "1b", 0, 0, 0.5], ["V", "2d", "1/3", "2/3", 0.8337], ["O", "3e", 0.5, 0, 0], ["O", "6i", 0.174, 0.826, 0.6788]], "relaxed_in": "r²SCAN+U (U = 1 eV on V)", "starting_structure": "a calculated one from the Alexandria database"}, "ground_state": {"method": "r²SCAN+U", "program": "our DFT code", "energy_above_hull_meV_per_atom": 50, "magnetic_order": "ferromagnetic", "kind_of_order_is_decided_in_this_method": false}, "notes_on_the_results": {"notes": ["The remaining notes are on the crystal's structure and ground state.", "The magnetic order is undecided, since the lowest states are too close to rank with confidence.", "The ground state's Fermi level lies about 0.7 eV above a gap of about 0.9 eV, with 1 electron between them for every 15 atoms.", "The crystal comes out as a metal with its U, which suits insulators: a U favours moments, and an order of charges or orbitals that would open a gap can be missed."]}, "run_times": {"this_property": ["Our DFT code, r²SCAN+U single point with Bader charges (15 atoms, 720 k-points, spin-polarised): 79 s on 16 vCPUs (AMD EPYC)."]}}